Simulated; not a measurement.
{"formula": "Y6Pt2Al", "space_group": "Immm", "property": "plasma frequency and Fermi velocity", "method": {"name": "r²SCAN", "program": "The DFT code and BoltzTraP2 26.3.1", "known_error": "In our tests on 28 metals, its plasma frequencies missed the measured ones by 13% in the median and were mostly too high, most of all in the magnets Fe and FeSn, at 1.7 and 2.6 times the measured."}, "notes": ["BoltzTraP2 interpolated the bands from 591 irreducible k-points. The sums over the Fermi surface are at 300 K, without spin–orbit coupling. The plasma frequency is Drude's, unscreened. All electrons are taken to have one mean free path λ, which isn't calculated. Correlations that make electrons heavier are left out."], "values": {"plasma_frequency_eV": 1.65, "rms_fermi_velocity_1e5_m_per_s": 1.93, "resistivity_times_mean_free_path_1e-16_ohm_m2": 38.8, "lowest_plasma_frequency_eV": 1.55, "highest_plasma_frequency_eV": 1.74, "resistivity_times_mean_free_path_along_best_axis_1e-16_ohm_m2": 34.8, "resistivity_times_mean_free_path_along_worst_axis_1e-16_ohm_m2": 41.9}, "structure": {"cell": {"a": 9.419, "b": 9.682, "c": 10.41}, "sites": [["Y", "8l", 0, 0.3045, 0.2356], ["Y", "8m", 0.1967, 0, 0.1683], ["Y", "8n", 0.2887, 0.3203, 0], ["Pt", "4g", 0, 0.1656, 0], ["Pt", "4i", 0, 0, 0.3647], ["Al", "2b", 0, 0.5, 0.5], ["Al", "2d", 0.5, 0, 0.5]], "relaxed_in": "r²SCAN", "starting_structure": "a calculated one from the Alexandria database"}, "ground_state": {"method": "r²SCAN", "program": "dft", "energy_above_hull_meV_per_atom": 23, "magnetic_order": "none"}, "notes_on_the_results": {"notes": ["The plasma frequency is 1.74 eV along a, 1.66 along b and 1.55 along c, with a root mean square of 1.65. On their own k-mesh, these sums have 0.74 states per eV and atom at the Fermi level.", "The resistivity times λ is 34.8 × 10⁻¹⁶ Ω m² along a, 40.6 along b and 41.9 along c, with a harmonic mean of 38.8."]}, "run_times": {"this_property": ["r²SCAN single point with band energies, 7 runs (18 atoms, 96 k-points): from 15 s (bands at 38 k-points) to 79 s (bands at 591 k-points) on 16 vCPUs (Intel Xeon), summing to 5.9 min.", "BoltzTraP2, band interpolation and Boltzmann transport, 4 runs (18 atoms): from 3 s (10 bands, 38 irreducible k-points) to 5 s (11 bands, 591 irreducible k-points) on 4 vCPUs (Intel Xeon), summing to 15 s.", "Together these used 95 vCPU-minutes."]}}